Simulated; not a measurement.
{"property": "core-level binding energies and their shifts (XPS)", "surface": "amorphous Si₃N₄ with 4.3 NH₂ and 4.3 NH per nm²", "species": "pyridine (pyridine), adsorbed whole. Its N is bonded to 1 Si of the surface.", "structure_from": "r²SCAN+rVV10 in our DFT code relaxed it, after a search with a learned potential. It's the lowest structure found in which the adsorbate stays whole, and its reactions, which may lead lower, weren't searched for. In that functional it lies at -0.73 eV from the clean slab and the free adsorbate.", "series": ["Core levels after adsorption of aromatic rings on amorphous Si₃N₄ with 4.3 NH₂ and 4.3 NH per nm², changing the ring", "Core levels after adsorption of pyridine on NHx-ended silicon nitride, changing its form and face"], "slab": "The slab was cut from a glass that learned NEP potentials quenched from the melt, and that r²SCAN+rVV10 relaxed to zero stress. Its lower part is held, and the cut bonds there are capped with H. The learned PET-MAD-S 1.6 annealed both the glass and the slab's top, and r²SCAN+rVV10 then chose among several forms. Here its cell has 31 Si, 47 N, 33 H and 5 C in all, on 1.16 nm², which makes 0.86 of the added species per nm². This is one patch of 1.2 nm² of one glass, whose sites differ from each other and from other patches'. Its top has tetrahedra that share an edge, which may be unusually reactive. The clean face is metastable, as a rearranged form of a slab of 105 atoms lies about 2.9 eV lower in r²SCAN+rVV10.", "definition": "A binding energy is the energy that takes one electron out of that atom's core shell, with the other electrons relaxed and the nuclei held, as in the main line of an X-ray photoelectron spectrum (XPS). It counts from the clean face's vacuum level, with the substrate's own lines held where they are on the clean face, as spectra are aligned in practice. A measured spectrum counts from the sample's Fermi level, and so lies several eV lower, so it's the distances between the lines here, the substrate's included, that compare with one. A shift is this line less the other, so that a positive one is a higher binding energy. Its initial-state part is the change in the depth of the shell's Kohn–Sham level without a hole, and its final-state part is the rest, which is negative where the hole is better screened. Satellites, multiplets and vibrations are left out.", "method": "Plane-wave PAW DFT in VASP 6.6.1, in r²SCAN, HSE06 and PBEsol, all on that one structure, with a cutoff of 450 eV, real-space projectors, Gaussian smearing of 0.05 eV, the Γ point, and the Coulomb kernel cut off across the vacuum. The PAW files are Si_GW, N_GW, H and C. Each energy is the difference of two self-consistent total energies, with and without the hole (ΔSCF). The hole is spherical and has no spin, and the rest of the core is frozen. The runs have no spin. The electron leaves the slab. Our own classical correction turns the thin slab, with a hole in every cell, into a thick solid with one hole. It treats the hole as a charge in a layered dielectric (after Komsa and Pasquarello, Phys. Rev. Lett. 110, 095505, 2013), whose permittivity is the slab's own answer to a field in r²SCAN. With a hole the bands' fillings are held, with few or no empty bands, so VASP's warnings of too few bands and of their order are expected. The energy is minimised until a step gains under 3 meV, or for at most 16 steps (twice, if those still gain over 30), in PBEsol from the ground state's orbitals, and then in each other functional from the last one's. That aims at the state which grows out of the ground state, though where the hole pulls an empty level down, electrons can drift into it. Charges are Bader's, from critic2, and count the hole's own. They're only a rough guide to a shift, since a hole makes its atom's basin swell, and the border between two atoms of one element moves easily. So a species' gain of Bader electrons overstates what the hole draws from the slab, most of all where its atom is bonded to the surface. A bond here is a distance within about 0.4 Å of the sum of two covalent radii.", "scale": "The calculation gives only differences, so each functional is made to match one measured line of each element, which no shift depends on: N 1s at 405.52 eV in NH3 gas (as given by Jana and Herbert, 2023); C 1s at 290.84 eV in CH4 gas (as given by Wang and Chong, 2025); Si 2p3/2 at 107.1 eV in SiH4 gas (our estimate from the 107.3 eV that Ozaki et al., 2016 give for Si 2p, which we take for the doublet's centre).", "known_errors": "Our lab check was on OH, water and small molecules on oxides, half of them on TiO₂. r²SCAN missed 14 measured shifts between two lines of one element in one sample by 0.30 eV on average, or 11% of their mean size (HSE06 by 0.31 eV and PBEsol by 0.29 eV), and by 1.1 at most, and had the right sign in 14 of the 14 of 0.2 eV or more. It missed 4 distances between lines of unlike elements by 0.34 eV on average, or 0.16% (HSE06 by 0.26 eV and PBEsol by 0.53 eV), and by 0.5 at most. That met our own marks. It had no case like this one, with such a species on this sort of substrate, so these values' errors may be larger. On the molecules by which we chose the PAW files, r²SCAN's shifts differed on average from those of all-electron PySCF, whose whole core relaxes, by 0.04 eV for N (1%; 8 molecules; 0.02 eV in the final-state part alone), 0.05 eV for C (1%; 10 molecules; 0.03 eV in the final-state part alone) and 0.18 eV for Si (7%; 6 molecules; 0.11 eV in the final-state part alone). In tests on a few insulators and semiconductors, a line moved by 0.03 eV on average and 0.16 at most with the holes twice as far apart, at the same coverage (21 holes, in PBEsol); by 0.03 eV on average and 0.10 at most with a thicker slab (9 holes, in PBEsol); by 0.01 eV on average and 0.08 at most with a finer k-mesh (15 holes, in PBEsol); by 0.03 eV on average and 0.13 at most with a cutoff of 600 eV and exact projectors (9 holes, in r²SCAN). Between our thin slabs of one compound, the distance of the substrate's own lines from each other varies by up to about 0.4 eV (0.7 in SrTiO₃). No shift of a surface species from a free molecule was checked against measurements, and such a one also has the error of the face's vacuum level. The lines are for this coverage, and include the field of the species in the other cells. In three PBEsol tests outside metals, a quarter of the coverage moved a line by 0.14 to 0.37 eV, or 14 to 27% of the species' change to the vacuum level. A line also depends on its structure: bonds 0.02 Å shorter moved one molecule's Hf 4f by 0.22 eV.", "substrate": {"about": "Its own lines are of a hole on one atom near the clean slab's middle, which is only 5 Å under its outermost atoms, moved by their initial-state shifts to the mean of that element's atoms there.", "binding_energy_eV": {"Si 2p3/2": {"r²SCAN": 105.23, "HSE06": 105.27, "PBEsol": 105.11}, "N 1s": {"r²SCAN": 401.02, "HSE06": 401.07, "PBEsol": 401.17}}, "standard_deviation_of_those_atoms'_levels_in_r²SCAN_eV": {"Si": 0.29, "N": 0.36}, "electronic_permittivity_in_the_slab's_middle_in_r²SCAN": 4.1, "change_of_the_vacuum_level_from_the_clean_face's_in_r²SCAN_eV": -0.56}, "lines": [{"line": "N 1s", "atom": "N1", "which_is": "N in pyridine, bonded to 2 C, and to Si of the surface", "atoms_like_it_with_itself": 1, "bond_lengths_ang": {"C": [1.34, 1.34], "surface Si": [2.17]}, "height_over_the_clean_face's_outermost_heavy_atom_ang": 0.0, "rerun": "So r²SCAN and HSE06 were run again from r²SCAN's own ground state, which stops sooner, with less of that transfer, and those are the values here. Where a transfer is real, the first value may be the better one. PBEsol's correction for the images takes the new dipole too. At first r²SCAN gave 403.96 eV.", "doubt": "Its energy was slow to settle, probably as electrons drifted into a level that the hole pulls down. So every functional's value may include some or all of that transfer, and a measured line may be split, or lie higher. ", "binding_energy_eV": {"r²SCAN": 404.14, "HSE06": 404.23, "PBEsol": 404.18}, "shifts": [{"from": "the substrate's own line", "eV": {"r²SCAN": 3.12, "HSE06": 3.16, "PBEsol": 3.02}, "initial-state_part_in_r²SCAN_eV": 2.87, "final-state_part_in_r²SCAN_eV": 0.25}, {"from": "free pyridine's N bonded to 2 C", "eV": {"r²SCAN": -0.44, "HSE06": -0.38, "PBEsol": -0.5}, "initial-state_part_in_r²SCAN_eV": 1.09, "final-state_part_in_r²SCAN_eV": -1.53}], "in_r²SCAN": {"bader_charge_without_and_with_the_hole_e": [-1.39, -1.23], "species'_gain_of_bader_electrons_with_the_hole": 0.18, "correction_for_the_hole's_images_already_included_eV": 2.66}}, {"line": "C 1s", "atom": "C2", "which_is": "C in pyridine, bonded to H, N and C", "atoms_like_it_with_itself": 2, "bond_lengths_ang": {"H": [1.08], "N": [1.34], "C": [1.39]}, "height_over_the_clean_face's_outermost_heavy_atom_ang": 0.2, "rerun": "So r²SCAN and HSE06 were run again from r²SCAN's own ground state, which stops sooner, with less of that transfer, and those are the values here. Where a transfer is real, the first value may be the better one. PBEsol's correction for the images takes the new dipole too. At first r²SCAN gave 289.98 eV.", "doubt": "Its energy was slow to settle, probably as electrons drifted into a level that the hole pulls down. So every functional's value may include some or all of that transfer, and a measured line may be split, or lie higher. ", "binding_energy_eV": {"r²SCAN": 290.19, "HSE06": 290.3, "PBEsol": 290.14}, "shifts": [{"from": "free pyridine's C bonded to H, N and C", "eV": {"r²SCAN": -1.14, "HSE06": -1.09, "PBEsol": -1.26}, "initial-state_part_in_r²SCAN_eV": 0.24, "final-state_part_in_r²SCAN_eV": -1.38}], "in_r²SCAN": {"bader_charge_without_and_with_the_hole_e": [0.49, -0.7], "species'_gain_of_bader_electrons_with_the_hole": 0.2, "range_of_the_like_atoms'_initial-state_shifts_from_this_one_eV": [0.0, 0.18], "correction_for_the_hole's_images_already_included_eV": 2.66}}, {"line": "C 1s", "atom": "C3", "which_is": "C in pyridine, bonded to H and 2 C", "atoms_like_it_with_itself": 3, "bond_lengths_ang": {"H": [1.08], "C": [1.39, 1.39]}, "height_over_the_clean_face's_outermost_heavy_atom_ang": 2.0, "doubt": "Its energy was slow to settle, probably as electrons drifted into a level that the hole pulls down. So every functional's value may include some or all of that transfer, and a measured line may be split, or lie higher. ", "binding_energy_eV": {"r²SCAN": 289.71, "HSE06": 289.89, "PBEsol": 289.75}, "shifts": [{"from": "free pyridine's C bonded to H and 2 C (the one at 290.70 eV in r²SCAN, 1.39 and 1.39 Å from its heavy neighbours)", "eV": {"r²SCAN": -1.0, "HSE06": -0.85, "PBEsol": -1.06}, "initial-state_part_in_r²SCAN_eV": 0.42, "final-state_part_in_r²SCAN_eV": -1.42}], "in_r²SCAN": {"bader_charge_without_and_with_the_hole_e": [0.02, -1.23], "species'_gain_of_bader_electrons_with_the_hole": 0.29, "range_of_the_like_atoms'_initial-state_shifts_from_this_one_eV": [-0.09, 0.28], "correction_for_the_hole's_images_already_included_eV": 2.7}}, {"line": "Si 2p3/2", "atom": "Si4", "which_is": "surface Si bonded to 4 N, and to N of the species", "atoms_like_it_with_itself": 1, "bond_lengths_ang": {"N": [1.75, 1.77, 1.81, 1.84], "species N": [2.17]}, "height_over_the_clean_face's_outermost_heavy_atom_ang": -1.7, "binding_energy_eV": {"r²SCAN": 105.42, "HSE06": 105.48, "PBEsol": 105.29}, "shifts": [{"from": "the substrate's own line", "eV": {"r²SCAN": 0.18, "HSE06": 0.21, "PBEsol": 0.18}, "initial-state_part_in_r²SCAN_eV": 0.24, "final-state_part_in_r²SCAN_eV": -0.06}], "in_r²SCAN": {"bader_charge_without_and_with_the_hole_e": [3.05, 2.86], "correction_for_the_hole's_images_already_included_eV": 2.34}}], "agreement_of_the_functionals": {"shifts_whose_sign_they_agree_on": 5, "shifts_whose_sign_they_disagree_on": 0, "their_mean_span": "0.13 eV, or 11% of the shifts' mean size"}, "clean_face's_top_atoms'_binding_energies_in_r²SCAN_eV": ["N bonded to 2 H and Si, 1.0 Å deep: 402.50", "Si bonded to 4 N, 2.6 Å deep: 105.38", "N bonded to H and 2 Si, 2.2 Å deep: 401.38", "N bonded to 3 Si, 3.2 Å deep: 400.43", "N bonded to 3 Si, 3.0 Å deep: 401.13"], "structure": {"about": "In Å, with z along the outward normal. The atoms with lines are numbered, and the rest of the species and the slab's nearest atoms follow.", "cell_ang": [[10.728, 0.0, 0.0], [0.593, 10.854, 0.0], [0.0, 0.0, 22.0]], "atoms": ["N1 0.00 0.00 0.00", "C2 0.17 -1.32 0.18", "C3 1.20 0.40 2.02", "Si4 -1.13 0.67 -1.73", "C 1.38 -0.96 2.20", "C 0.50 0.84 0.91", "C 0.85 -1.84 1.27", "H 1.93 -1.34 3.06", "H 1.61 1.12 2.72", "H 0.35 1.89 0.69", "H -0.26 -1.97 -0.58", "H 0.95 -2.91 1.36", "N -2.56 0.14 -0.87", "N -0.41 2.27 -1.49", "N -0.24 -0.59 -2.69", "N -2.31 1.08 -3.08", "N -1.85 -3.66 -0.86", "H -2.43 -2.84 -0.73", "H -2.53 -0.52 -0.12", "Si -3.40 -0.03 -2.39", "H -1.24 3.98 0.68", "Si 0.98 2.11 -2.56", "N 0.07 1.98 -4.03", "Si -1.33 -1.50 -3.71", "N 1.90 0.70 -2.15", "H 2.92 -0.52 -0.61", "H -2.05 -4.34 -0.14", "Si -1.48 3.67 -1.61", "N -2.91 -1.54 -3.06", "Si 1.45 -0.64 -3.20", "N -1.98 4.11 0.00", "N -1.02 -3.24 -3.54", "Si -2.89 2.48 -3.89", "Si -1.88 -4.34 -2.46", "H 4.08 -1.56 -0.01", "N 3.64 -1.19 -0.84"]}, "run_times": ["the ground state of a slab in VASP, in PBEsol and then r²SCAN and then HSE06, with its answer to a field (116 atoms): 468 s on 16 vCPUs (AMD EPYC).", "a core hole of a slab in VASP, in PBEsol and then r²SCAN and then HSE06, 4 runs (116 atoms): 413 to 810 s each on 16 vCPUs (AMD EPYC).", "a core hole of a slab in VASP, in r²SCAN and then HSE06, 2 runs (116 atoms): 389 to 495 s each on 16 vCPUs (AMD EPYC, Intel Xeon)."]}